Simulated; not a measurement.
{"formula": "Ag2HgSiSe2S2", "space_group": "Fmm2", "property": "orbital make-up of the electronic states", "method": {"name": "r²SCAN, with Löwdin's projections of the states", "program": "our DFT code", "known_error": "In our tests on 61 crystals, our DFT code and VASP agreed within 0.05 eV on a centre and 1 point on a share nine times in ten, but another choice of orbitals often changes a share by 10 to 60% of itself, and typically moves a centre by 0.1 eV, or by 0.3 for an early metal's d and 0.7 for a metal's p."}, "notes": ["Our DFT code projects the states on free atoms' orbitals, made orthogonal by Löwdin's method, and our own script averages over energy, so counts and shares are approximate.", "A shell's centre is the mean energy of the middle 80% of its filled states, over all its element's atoms, and its marks are the means around their 10% and 90% points. Its count includes its share of the bonds, so a formally empty shell has one too.", "Energies are from the valence-band top, and states are counted down to −12 eV, or −17 for Hg 5d, Si 3p, Se 4p and S 3p. A shell may have gaps between its marks, so its centre is a mean and needn't be a level. Weight in a distant band can pull a mark far out, and the centre too.", "The shares of the highest filled and the lowest empty state are means over any states that are degenerate with them. Those within 0.3 eV can differ, since a flatter band nearby can outweigh that state.", "These states are calculated without spin–orbit coupling, which would split Hg 5d and Se 4p.", "The remaining notes are on the crystal's structure and ground state.", "r²SCAN puts Cu's and Ag's filled d levels too high, so such a compound's gap is typically 0.6 to 1.1 eV too narrow, and can close."], "caution": "Some of these results are doubtful; see the notes after them.", "structure": {"cell": {"a": 8.013, "b": 8.198, "c": 11.757}, "sites": [["Ag", "8b", 0.25, 0.25, 0], ["Hg", "4a", 0, 0, 0.2456], ["Si", "4a", 0, 0, 0.7285], ["Se", "8c", 0, 0.2166, 0.8525], ["S", "8d", 0.2166, 0, 0.6229]], "relaxed_in": "r²SCAN", "starting_structure": "a calculated one from the Open Quantum Materials Database"}, "values": {"filled_shells": {"Ag 4d": {"electrons_per_atom": 9.8, "centre_eV": -3.32, "lower_mark_eV": -4.6, "upper_mark_eV": -1.6}, "Hg 5d": {"electrons_per_atom": 10.0, "centre_eV": -6.92, "lower_mark_eV": -7.3, "upper_mark_eV": -5.7}, "Si 3p": {"electrons_per_atom": 2.2, "centre_eV": null, "lower_mark_eV": null, "upper_mark_eV": -2.4}, "Se 4p": {"electrons_per_atom": 4.7, "centre_eV": -2.99, "lower_mark_eV": -6.2, "upper_mark_eV": -0.6}, "S 3p": {"electrons_per_atom": 4.8, "centre_eV": -3.42, "lower_mark_eV": -6.4, "upper_mark_eV": -0.9}}, "shares_within_0.3_eV_of_the_valence_band_top_percent": {"Se 4p": 60, "Ag 4d": 21, "S 3p": 15, "Hg 5d": 1, "the rest": 3}, "shares_within_0.3_eV_of_the_conduction_band_bottom_percent": {"Se 4p": 17, "S 3p": 7, "Ag 4d": 3, "Hg 5d": 1, "the rest": 72}, "shares_of_the_highest_filled_state_percent": {"Se 4p": 64, "Ag 4d": 20, "S 3p": 14, "Hg 5d": 1, "the rest": 1}, "shares_of_the_lowest_empty_state_percent": {"Se 4p": 13, "S 3p": 3, "Ag 4d": 2, "Hg 5d": 1, "the rest": 82}}, "ground_state": {"method": "r²SCAN", "program": "our DFT code", "energy_above_hull_meV_per_atom": 41, "magnetic_order": "none"}, "notes_on_the_results": {"notes": ["Part of Si 3p lies far down, among the s bands, which pull its lower mark down to −13.5 eV, and can pull its centre too, which comes out at −7.06 eV, so neither is given as a value.", "The rest of the states lies in shells that aren't named, such as most elements' outer s, or in no orbital, as between the atoms. At the conduction-band bottom it is so large that the named shells are a poor description. Most metals' empty p shells aren't projected on, so their neighbours' counts and shares take in part of that weight."]}, "run_times": {"this_property": ["Our DFT code, r²SCAN single point with density of states (8 atoms, 6×6×6 k-mesh, 11×11×11 k-mesh for the density of states): 22 s on 16 vCPUs (AMD EPYC)."]}}